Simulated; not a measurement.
{"step": "SiIOCH(CH2N(CH3)2)(CH3)* → SiOCH(CH2N(CH3)2)(CH3)* + I*", "face": "NiSi(010)", "about": "Part of a network of reactions for the thermal atomic layer deposition of NiSi on itself. The slab was cut from the crystal at rev-vdW-DF2's lattice (a = 5.156, b = 3.364, c = 5.600 Å), and is 6.7 Å thick, with its lowest 40% of atoms held and Ni and Si outermost. In rev-vdW-DF2 its surface energy is 16% above that of the lowest face that was tried, (111), at chemical potentials midway between those of the film's equilibria with its two neighbouring solids. In rev-vdW-DF2's tests of this slab with Cl, CO and an adatom, a finer k-mesh than the energies' moved an energy of adsorption by up to 0.01 eV (0.9%), a wider cell (where the site was the same) by 0.05 eV (3.9%), and more held layers by 0.03 eV (2.3%), where the percentages are of those energies' mean size. Large adsorbates in the wide cell also shift the top atoms sideways, by up to 0.5 Å, which those tests don't cover. ", "method": "Plane-wave PAW DFT in our DFT code. rev-vdW-DF2 made the structures and vibrations, from starts that learned potentials proposed, and r²SCAN+rVV10, optB88-vdW and RPBE are single points on those structures. optB88-vdW is close kin to rev-vdW-DF2, so their agreement shows little, and RPBE has no dispersion, so it binds large fragments too weakly. A star marks what is adsorbed. Each fragment is alone in its cell on a clean face, where a film that grows is crowded and rough. Energies are electronic, with no zero-point energy unless they say so. The slab is Ni40Si40, with its lowest 32 atoms held, in a cell of 1.16 nm² by 25 Å, with a dipole correction. Its k-mesh is 2×2 shifted for structures and 3×3 shifted for energies, which are extrapolated from a Gaussian smearing of 0.2 eV. Each energy had a search for lower electronic states. rev-vdW-DF2's also tested for a magnet, and the other methods have spin only where it found one. Wavenumbers are with the slab held still, so by the reduced mass the stretch of a bond to one of its atoms is too low, by up to about half where that atom is much the lighter. Reactants and products are each at their lowest found, and apart, from runs that aren't among those timed here. Atoms count as bonded within 1.22 times the sum of their covalent radii plus 0.1 Å, and hollows of different stacking aren't told apart.", "search": "The learned potential PET-MAD began 18 scans and 40 guesses with the bonds half made, and refined the lowest, which it also tried at 24 other places. Another learned potential climbed from 32 copies of the lowest tops. DFT tried 3 of the lowest paths, and a lower one may exist. Moves between sites and conformers are taken to be faster than the step. One calculator jumped between all these structures, which is the likely cause of any warning on its trajectory's energy.", "known_errors": ["Against 15 barriers of small molecules on Ru, Rh, Ir and NiAl, derived from measurements (three are those of functionals that match molecular beams, one of them RPBE), the mean absolute error was 0.41 eV (46% of the mean size) in rev-vdW-DF2, 0.50 (55%) in r²SCAN+rVV10, 0.35 (39%) in optB88-vdW and 0.16 (18%) in RPBE. On average rev-vdW-DF2 put the 7 from the gas 0.56 eV (77%) too low, the 5 splittings on the surface 0.29 eV (31%) too low and the 3 recombinations 0.28 eV (22%) too high. In rev-vdW-DF2, 29 differences between them of over 0.2 eV (0.87 on average) were 58% off, and 86% had the right sign. So rev-vdW-DF2 missed our pass mark (0.2 eV and 25%, with differences under 50% off and 85% right in sign). RPBE met it. Trends between faces are barely tested. No measured case had a halogen, a precursor or a large ligand, or was on Mo or a silicide.", "A random 162 steps were searched again on PET-MAD alone, about three times as hard and from another seed. In rev-vdW-DF2 its top was over 0.1 eV lower (about 14% of a typical barrier) in 24, and that much higher in 11. Only 10 of the lower ones were converged saddles that lead to the products, and those were at most 0.5 eV lower.", "As a test of the program alone, VASP made r²SCAN+rVV10 single points on the same structures for 1099 steps of smaller fragments without spin. Its barriers differed from our DFT code's by a mean 0.004 eV (0.6% of their mean size), and by at most 0.03."], "outcome": "The top is a saddle that was converged on DFT's forces, with a negative curvature along its mode. DFT relaxations from its two sides gave the structures before and after it. Those could stop at 0.05 eV/Å, so either may be a shelf and no true minimum.", "top_above_the_reactants_eV": {"rev-vdW-DF2": 0.23, "r²SCAN+rVV10": 0.31, "optB88-vdW": 0.24, "RPBE": 0.26, "range": "0.08 eV, 31% of their mean size (0.08 eV without RPBE)"}, "reaction_energy_eV": {"rev-vdW-DF2": -0.19, "r²SCAN+rVV10": -0.15, "optB88-vdW": -0.12, "RPBE": -0.34, "range": "0.22 eV, 110% of their mean size (0.07 eV without RPBE)", "signs": "agree"}, "rates": {"about": "By transition-state theory, at kT/h over the highest in free energy of the top and the two sides, with no tunnelling, diffusion or count of equivalent paths. Where two fragments meet, a constant is per site, and is to be multiplied by both coverages. The adsorbate's atoms vibrate harmonically on a rigid slab, with imaginary modes and those under 50 cm⁻¹ raised to that, which understates the entropy of what is loosely bound.", "°C": [200, 300, 400], "forward": {"rev-vdW-DF2_zero_point_change_to_the_top_eV": 0.0, "rev-vdW-DF2_prefactor_over_the_top_at_300_°C_per_s": "5.2e+12", "log10_rate_constant_per_s": {"rev-vdW-DF2": [10.2, 10.7, 11.0], "r²SCAN+rVV10": [9.4, 10.0, 10.4], "optB88-vdW": [10.2, 10.6, 11.0], "RPBE": [9.9, 10.4, 10.8], "range": [0.8, 0.7, 0.6], "range_without_RPBE": [0.8, 0.7, 0.6]}}, "backward": {"rev-vdW-DF2_zero_point_change_to_the_top_eV": -0.01, "rev-vdW-DF2_prefactor_over_the_top_at_300_°C_per_s": "2.0e+12", "log10_rate_constant_per_s": {"rev-vdW-DF2": [7.9, 8.7, 9.2], "r²SCAN+rVV10": [7.5, 8.4, 9.0], "optB88-vdW": [8.6, 9.3, 9.7], "RPBE": [6.0, 7.1, 7.9], "range": [2.6, 2.2, 1.8], "range_without_RPBE": [1.1, 0.9, 0.7]}}}, "in_rev-vdW-DF2": {"apart": {"SiIOCH(CH2N(CH3)2)(CH3)*": "N to 1 Si; Si to 2 Si; I to 1 Ni", "SiOCH(CH2N(CH3)2)(CH3)*": "N to 1 Si; Si to 2 Ni and 2 Si", "I*": "I to 1 Ni and 2 Si"}, "along_the_path": {"before": {"eV_against_the_top_on_the_structures_mesh": -0.07, "parting_Si20–I21_Å": 2.65, "bonded": "N to 1 Si; Si to 2 Si; I to 1 Ni"}, "top": {"eV_against_the_top_on_the_structures_mesh": 0.0, "parting_Si20–I21_Å": 2.96, "bonded": "N to 1 Si; Si to 1 Ni and 2 Si; I to 1 Ni"}, "after": {"eV_against_the_top_on_the_structures_mesh": -0.43, "parting_Si20–I21_Å": 4.18, "bonded": "N to 1 Si; Si to 2 Ni and 2 Si; I to 2 Ni"}}, "at_the_top": {"bonds_to_the_slab_Å": {"N10–Si(s)": [2.12], "Si20–Si(s)": [2.32, 2.35], "Si20–Ni(s)": [2.85], "I21–Ni(s)": [2.64]}, "own_bonds_Å": {"C1–C5": 1.53, "C5–C7": 1.53, "C7–N10": 1.52, "N10–C11": 1.49, "N10–C15": 1.49, "C5–O19": 1.44, "O19–Si20": 1.66, "Si20–I21": 2.96}, "bader_charge_e": -0.36, "bader_charges_e": {"C1": 0.02, "C5": 0.51, "C7": 0.24, "N10": -1.08, "C11": 0.27, "C15": 0.26, "O19": -1.36, "Si20": 0.88, "I21": -0.41}, "work_function_eV": {"clean": 5.01, "with_it": 3.9}, "d_band_centre_of_the_bonded_atoms_when_clean_eV": -1.77, "largest_move_of_a_slab_atom_Å": 0.23, "wavenumbers_cm-1": "127i 37 54 60 94 94 103 112 155 190 214 225 235 258 288 322 323 333 352 435 447 482 528 664 768 857 880 925 960 986 1046 1071 1079 1107 1149 1158 1204 1261 1296 1336 1350 1366 1377 1393 1411 1418 1422 1437 1440 1441 1444 2793 2914 2925 2937 2943 2975 2989 2998 3010 3024 3035 3043", "structure_Å": "C1 0.00 0.00 4.06; H2 0.96 -0.14 4.58; H3 0.14 0.76 3.28; H4 -0.74 0.38 4.79; C5 -0.46 -1.33 3.47; H6 -0.63 -2.05 4.28; C7 -1.77 -1.08 2.71; H8 -2.44 -0.56 3.42; H9 -1.59 -0.37 1.88; N10 -2.57 -2.25 2.15; C11 -2.11 -3.57 2.66; H12 -2.72 -4.35 2.20; H13 -2.24 -3.61 3.76; H14 -1.06 -3.73 2.40; C15 -3.99 -2.07 2.55; H16 -4.61 -2.86 2.09; H17 -4.36 -1.09 2.20; H18 -4.08 -2.12 3.64; O19 0.59 -1.92 2.68; Si20 1.48 -1.37 1.39; I21 3.82 0.02 2.57; Si(s) -2.32 -2.20 0.05; Si(s) 3.18 -2.18 0.00; Si(s) 1.13 0.46 -0.01; Ni(s) -0.20 -3.01 -0.22; Ni(s) 4.70 -0.39 0.11"}}, "run_times": ["a search for a fragment's poses with the learned potential PET-MAD (101 atoms): 902 s on 16 vCPUs (AMD EPYC).", "a search for a step's saddles with the learned potential PET-MAD (101 atoms): 790 s on 16 vCPUs (AMD EPYC).", "rev-vdW-DF2 search for a saddle and its ends in our DFT code, with the learned potential PET-MAD choosing the steps (101 atoms): 731 s on 16 vCPUs (AMD EPYC).", "rev-vdW-DF2 relaxation of a slab in our DFT code (80 atoms): 40 s on 16 vCPUs (Intel Xeon).", "rev-vdW-DF2 single point on a slab in our DFT code, with a search for lower electronic states, 3 runs (80 to 101 atoms): 38 to 979 s each on 16 vCPUs (Intel Xeon).", "r²SCAN+rVV10 single point on a slab in our DFT code, with a search for lower electronic states, 2 runs (80 to 101 atoms): 158 to 477 s each on 16 vCPUs (AMD EPYC, Intel Xeon).", "optB88-vdW single point on a slab in our DFT code, with a search for lower electronic states, 2 runs (80 to 101 atoms): 35 to 59 s each on 16 vCPUs (AMD EPYC).", "RPBE single point on a slab in our DFT code, with a search for lower electronic states, 2 runs (80 to 101 atoms): 28 to 43 s each on 16 vCPUs (AMD EPYC).", "searches for saddles and their ends with a learned potential, and not DFT (101 atoms): 28 s on one shared H100.", "rev-vdW-DF2 force constants of an adsorbate by finite differences in our DFT code, 4 runs (101 atoms): 675 to 1,707 s each on 16 vCPUs (AMD EPYC, Intel Xeon)."]}